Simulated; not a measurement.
{"title": "AsH₂C(CH₃)₃(g) → AsHC(CH₃)₃* + H*, at the two atoms of one dimer (bare Ge and bare Ge) on Ge(001)-2×1", "sort": "dissociative adsorption", "process": "epitaxy on Ge from the vapour, or its doping, pretreatment or contamination", "equation": "AsH₂C(CH₃)₃(g) → AsHC(CH₃)₃* + H*", "surface": "Ge(001)-2×1: rows of dimers, eight to a cell. It is clean. The site is the two atoms of one dimer (Ge and Ge), which are bare. In the equation, * marks a group on the surface.", "molecules": ["tert-butylarsine"], "series": [{"series": "dissociative adsorption, as the reaction changes (crystal: Ge; face: (001)-2×1; cover of the other sites: none; at the two atoms of one dimer (bare Ge and bare Ge))", "what_changes": "the reaction", "here": "AsH₂C(CH₃)₃(g) → AsHC(CH₃)₃* + H*"}, {"series": "dissociative adsorption, as the crystal changes (reaction: AsH₂C(CH₃)₃(g) → AsHC(CH₃)₃* + H*; face: (001)-2×1; cover of the other sites: none; site: the two atoms of one dimer)", "what_changes": "the crystal", "here": "Ge, at the two atoms of one dimer (bare Ge and bare Ge)"}, {"series": "dissociative adsorption, as the face changes (reaction: AsH₂C(CH₃)₃(g) → AsHC(CH₃)₃* + H*; crystal: Ge; cover of the other sites: none)", "what_changes": "the face", "here": "(001)-2×1, at the two atoms of one dimer (bare Ge and bare Ge)"}, {"series": "dissociative adsorption, as the cover of the other sites changes (reaction: AsH₂C(CH₃)₃(g) → AsHC(CH₃)₃* + H*; crystal: Ge; face: (001)-2×1; at the two atoms of one dimer (bare Ge and bare Ge))", "what_changes": "the cover of the other sites", "here": "none"}, {"series": "dissociative adsorption, as the site changes (reaction: AsH₂C(CH₃)₃(g) → AsHC(CH₃)₃* + H*; crystal: Ge; face: (001)-2×1; cover of the other sites: none)", "what_changes": "the site", "here": "at the two atoms of one dimer (bare Ge and bare Ge)"}, {"series": "dissociative adsorption, as the site's atoms change (reaction: AsH₂C(CH₃)₃(g) → AsHC(CH₃)₃* + H*; crystal: Ge; face: (001)-2×1; cover of the other sites: none; site: the two atoms of one dimer)", "what_changes": "the site's atoms", "here": "at the two atoms of one dimer (bare Ge and bare Ge)"}], "method": {"slab": "The slab has 7 atomic layers, and was built at the bulk's r²SCAN+rVV10 lattice constants. Its lowest two layers are held, as is the underside's ending of H. The top's reconstruction and cover were chosen, and weren't tested against others. For this record DFT relaxed all but the 64 held atoms of the slab's 144 (Ge₁₁₂H₃₂), in a periodic cell of 16.00 by 16.00 Å at 90° (2.56 nm²) that is 27.5 Å high.", "dft": "Plane-wave PAW DFT in our DFT code, with a cutoff of 510 eV (around which the plane waves fade out), the single k-point (0.25, 0.25), Gaussian smearing of 0.02 eV and a dipole correction. Each gas is one molecule in a box, at the same cutoff. Structures were converged on r²SCAN+rVV10's own forces, to 0.03 eV/Å unless a doubt says otherwise, by our optimiser, in which a learned potential only chooses the next point. Each energy is then a single point with a search for lower electronic states, magnetic ones included. The values in HSE06-D3(BJ), rev-vdW-DF2 and RPBE are such single points on r²SCAN+rVV10's structures, and not those methods' own minima or saddles. RPBE has no dispersion term, so can put a state that dispersion binds, as it does a large adsorbed molecule, far too high.", "search": "Paths were searched with the potential PET-MAD (PET-MAD-S 1.6, learned from r²SCAN without spin), with D3(BJ) added. From 2 choices of reacting atoms it relaxed 224 poses with the bonds half made, tried to climb from 32 of them to saddles, and drove the bonds from 20 other starts, and found 39 paths, repeats included. Some of those tries were on this slab with its other bare atoms of group IV capped by H, since the potential can let them catch the fragments. A saddle from there was only a first guess on the bare slab. 3 of the lowest paths were then tried in DFT. The record gives one that runs downhill from the gas if there is one, and otherwise the lowest, preferring those without side reactions. Each saddle has a negative curvature in DFT, and was followed down on both sides. A lower path, or another reaction altogether, may exist. Any barrier between the gas and the path's start wasn't searched for in DFT.", "zero_point_terms": "They are harmonic, from the vibrations of 10 atoms at and around the reacting bonds, with all the others held. Each is for r²SCAN+rVV10's own states, and needn't suit a method whose value is between others. None is given for a value whose free molecule isn't wholly among those atoms.", "warnings": "The optimiser's points go through the program's interface for dynamics, which can warn of a trajectory's energy whenever the search jumps to an unrelated structure. A real change of electronic state at a given structure shows against its single point, and is then listed as a doubt."}, "known_errors": ["This sort of step missed our check against measurements. Against 3 measured activation energies of hydrides' and HCl's sticking on Si(001) and Ge(001), with zero-point terms added and the lowest of our mechanisms for each, r²SCAN+rVV10 was off by 0.33 eV on average (98% of their mean size), and too low in each. On the same structures the error was 0.26 eV (77%) in HSE06-D3(BJ), 0.21 eV (62%) in rev-vdW-DF2, 0.19 eV (57%) in RPBE. An apparent activation energy of sticking is only a rough measure of the saddle's energy from the gas.", "In 94 random steps of this kind, a second search with two to four times the tries found a path more than 0.1 eV lower, or one with no barrier, in 6, where barriers averaged 1.0 eV. Six slower ones hadn't ended, and neither search can find a mechanism that wasn't among its routes.", "On our structures, mostly of non-metals, VASP's single points repeated 133 of r²SCAN+rVV10's barriers to 0.008 eV on average (1% of their mean size), and 159 reaction energies to 0.012 eV (1%). A finer k-mesh moved such values by under 0.01 eV on average (under 1%), and by 0.17 eV at most.", "Energies are electronic ones, extrapolated to no smearing, with no zero-point, thermal or entropy terms and no spin–orbit coupling. They hold for this slab and coverage, and the slab's size wasn't varied for this case."], "reacting_bonds": {"site_and_mechanism": "AsHC(CH₃)₃ goes to a surface Ge atom and H to the other", "bonds_to_form": ["As145–Ge11", "H159–Ge12"], "bonds_to_break": ["As145–H159"]}, "outcome": "One saddle was found on the path.", "values": [{"quantity": "barrier", "definition": "The energy of the saddle less that of the adsorbed complex. The path itself starts 0.04 eV above the latter, and no barrier between those two was calculated.", "eV": {"r²SCAN+rVV10": 0.69, "HSE06-D3(BJ)": 0.81, "rev-vdW-DF2": 0.7, "RPBE": 0.67}, "agreement": "The slab's 3 methods with dispersion span 0.12 eV, or 17% of r²SCAN+rVV10's value.", "zero_point_term_to_add_eV": {"r²SCAN+rVV10": -0.08}}, {"quantity": "saddle's energy from the gas", "definition": "The energy of the saddle less that of the reactants apart. It's negative where the saddle lies below the gas's level.", "eV": {"r²SCAN+rVV10": -0.6, "HSE06-D3(BJ)": -0.68, "rev-vdW-DF2": -0.32, "RPBE": 0.41}, "agreement": "The slab's 3 methods with dispersion agree on the sign, and span 0.36 eV, or 60% of r²SCAN+rVV10's value. RPBE, without dispersion, has the opposite sign to r²SCAN+rVV10."}, {"quantity": "reverse barrier", "definition": "The energy of the saddle less that of the path's end.", "eV": {"r²SCAN+rVV10": 1.33, "HSE06-D3(BJ)": 1.36, "rev-vdW-DF2": 1.19, "RPBE": 1.06}, "agreement": "The slab's 3 methods with dispersion span 0.17 eV, or 13% of r²SCAN+rVV10's value.", "zero_point_term_to_add_eV": {"r²SCAN+rVV10": -0.07}}, {"quantity": "adsorption energy", "definition": "The energy of the adsorbed complex less that of the reactants apart. It's negative where the gas binds. In that state Ge11–As145 formed already, though none of the step's bonds has parted. Only places near the reacting sites were searched.", "eV": {"r²SCAN+rVV10": -1.29, "HSE06-D3(BJ)": -1.5, "rev-vdW-DF2": -1.03, "RPBE": -0.27}, "agreement": "The slab's 3 methods with dispersion agree on the sign, and span 0.47 eV, or 36% of r²SCAN+rVV10's value. RPBE, without dispersion, has the same sign as r²SCAN+rVV10."}, {"quantity": "reaction energy", "definition": "The energy of the path's end less that of the reactants apart. It's negative where the step releases energy. The product is the minimum in which this path ends, and may not be the lowest.", "eV": {"r²SCAN+rVV10": -1.93, "HSE06-D3(BJ)": -2.05, "rev-vdW-DF2": -1.51, "RPBE": -0.65}, "agreement": "The slab's 3 methods with dispersion agree on the sign, and span 0.54 eV, or 28% of r²SCAN+rVV10's value. RPBE, without dispersion, has the same sign as r²SCAN+rVV10."}, {"quantity": "reaction energy to the lowest product found", "definition": "The same equation's energy, to the lowest product of a separate search over sites and conformers, which a learned potential proposed and DFT relaxed. No path to that product was calculated. This case's series take this value. Its route or site, before it relaxed: AsHC(CH₃)₃ goes to a surface Ge atom and H to the other. In it Ge11 is bonded to H159, Ge23, Ge27 and Ge12; Ge12 is bonded to As145, Ge28, Ge24 and Ge11; As145 is bonded to H160, C146 and Ge12; H159 is bonded to Ge11.", "eV": {"r²SCAN+rVV10": -2.03, "HSE06-D3(BJ)": -2.14, "rev-vdW-DF2": -1.61, "RPBE": -0.71}, "agreement": "The slab's 3 methods with dispersion agree on the sign, and span 0.53 eV, or 26% of r²SCAN+rVV10's value. RPBE, without dispersion, has the same sign as r²SCAN+rVV10."}], "rate_constants": {"about": "log₁₀ of rates in s⁻¹ over one saddle at one site, by harmonic transition-state theory. Each takes its method's energies, and r²SCAN+rVV10's quantum vibrations of the atoms that the zero-point terms cover, with those under 50 cm⁻¹ raised to that. The spread is that of the methods with dispersion. It isn't the whole error, since tunnelling, other paths, anharmonic motion and the other atoms' entropy are left out. None is given where a barrier is too low for the theory, or from a molecule that the method binds by under 3kT. They haven't been checked against measurements, and aren't rates of growth or etching.", "tables": [{"of": "From the adsorbed complex over the saddle. The molecule can desorb instead, so this doesn't rank gases by how readily they react.", "rates": [{"celsius": 300, "log10_per_second": {"r²SCAN+rVV10": 7.1, "HSE06-D3(BJ)": 6.1, "rev-vdW-DF2": 7.1, "RPBE": 7.3}, "spread_in_decades": 1.0}, {"celsius": 400, "log10_per_second": {"r²SCAN+rVV10": 8.0, "HSE06-D3(BJ)": 7.1, "rev-vdW-DF2": 7.9, "RPBE": 8.1}, "spread_in_decades": 0.9}, {"celsius": 500, "log10_per_second": {"r²SCAN+rVV10": 8.6, "HSE06-D3(BJ)": 7.8, "rev-vdW-DF2": 8.5, "RPBE": 8.7}, "spread_in_decades": 0.8}]}, {"of": "Backwards from the path's end over the saddle.", "rates": [{"celsius": 300, "log10_per_second": {"r²SCAN+rVV10": 1.8, "HSE06-D3(BJ)": 1.6, "rev-vdW-DF2": 3.1, "RPBE": 4.2}, "spread_in_decades": 1.5}, {"celsius": 400, "log10_per_second": {"r²SCAN+rVV10": 3.5, "HSE06-D3(BJ)": 3.3, "rev-vdW-DF2": 4.6, "RPBE": 5.6}, "spread_in_decades": 1.3}, {"celsius": 500, "log10_per_second": {"r²SCAN+rVV10": 4.8, "HSE06-D3(BJ)": 4.6, "rev-vdW-DF2": 5.7, "RPBE": 6.6}, "spread_in_decades": 1.1}]}]}, "states": {"about": "All of these are r²SCAN+rVV10's, unless a key names another method. An atom's number is its place in the cell, and a bonded neighbour is any atom within about 1.3 times the sum of the covalent radii, which at a saddle can be a mere contact. Energies count from the surface before the step, with any arriving gas far away. An imaginary wavenumber is from DFT's curvature along a direction that the optimiser's model gave, so its size is a lower limit. Stiff vibrations are the harmonic ones above 1300 cm⁻¹, of the atoms around the reacting bonds alone. Bader's charges are left out where their basins were doubtful, and on a slab with covalent bonds between like atoms, where their signs can mislead. Löwdin's are on another scale, and are too positive by the electrons that their orbitals miss, as their mean shows. A slab's gap and edges are those of the whole thin slab at its k-points, surface states and underside included, so they aren't the material's own. Those points omit Γ, so they can overstate even the slab's gap, and serve only to compare states. Where a molecule has no bound empty level, its LUMO is a state of its box. The dipole is the whole cell's, and is positive where its positive end is on top.", "in_order": [{"state": "the surface before the step", "is": "a minimum", "bonded_neighbours_Å": {"Ge11": "Ge27 2.44, Ge23 2.44, Ge12 2.53", "Ge12": "Ge24 2.53, Ge28 2.53, Ge11 2.53"}, "loewdin_charges_e": {"Ge11": 0.2, "Ge12": -0.09, "mean of all atoms": 0.03}, "gap_eV": {"r²SCAN+rVV10": 0.72, "HSE06-D3(BJ)": 1.07}, "band_edges_from_the_vacuum_eV": {"r²SCAN+rVV10": {"highest_filled": -5.14, "lowest_empty": -4.41}, "HSE06-D3(BJ)": {"highest_filled": -5.23, "lowest_empty": -4.15}}, "dipole_e_Å": -0.1}, {"state": "the arriving gas", "is": "a molecule of AsC₄H₁₁", "lengths_Å": {"As145–H159": 1.52}, "stiff_vibrations_per_cm": [2159, 2173], "bonded_neighbours_Å": {"As145": "H160 1.52, H159 1.52, C146 2.01", "H159": "As145 1.52"}, "loewdin_charges_e": {"As145": 0.2, "H159": 0.0, "mean of all atoms": 0.03}, "homo_lumo_gap_eV": {"r²SCAN+rVV10": 5.76, "HSE06-D3(BJ)": 5.99}}, {"state": "the adsorbed complex", "is": "a minimum off the path, the lowest that was found with the gas whole, which may lie at another site", "energy_eV": -1.29, "lengths_Å": {"As145–H159": 1.51, "As145–Ge11": 2.51, "As145–Ge27": 3.67}, "stiff_vibrations_per_cm": [2184, 2233], "bonded_neighbours_Å": {"Ge11": "Ge23 2.47, Ge27 2.48, Ge12 2.59, As145 2.51", "Ge27": "Ge43 2.44, Ge42 2.48, Ge11 2.48, Ge15 2.53", "As145": "H159 1.51, H160 1.51, C146 1.99, Ge11 2.51", "H159": "As145 1.51"}, "loewdin_charges_e": {"Ge11": 0.03, "Ge27": 0.0, "As145": 0.52, "H159": 0.04, "mean of all atoms": 0.03}, "gap_eV": {"r²SCAN+rVV10": 0.71, "HSE06-D3(BJ)": 1.06}, "dipole_e_Å": 0.64}, {"state": "the path's start", "is": "a minimum", "energy_eV": -1.26, "lengths_Å": {"As145–Ge11": 2.5, "H159–Ge12": 3.62, "As145–H159": 1.51}}, {"state": "the saddle", "is": "a saddle", "energy_eV": -0.6, "lengths_Å": {"As145–Ge11": 2.45, "H159–Ge12": 2.04, "As145–H159": 1.69}, "angles_deg": {"H159–As145–Ge11": 85, "As145–H159–Ge12": 117}, "imaginary_wavenumber_per_cm": 702, "stiff_vibrations_per_cm": [1314, 2196], "bonded_neighbours_Å": {"Ge11": "As145 2.45, Ge27 2.45, Ge23 2.45, Ge12 2.54", "Ge12": "Ge24 2.49, Ge28 2.50, Ge11 2.54", "As145": "H160 1.51, H159 1.69, C146 2.04, Ge11 2.45", "H159": "As145 1.69"}, "loewdin_charges_e": {"Ge11": 0.01, "Ge12": -0.1, "As145": 0.35, "H159": 0.05, "mean of all atoms": 0.03}, "gap_eV": {"r²SCAN+rVV10": 0.69, "HSE06-D3(BJ)": 1.04}, "dipole_e_Å": 0.52}, {"state": "the path's end", "is": "a minimum", "energy_eV": -1.93, "lengths_Å": {"As145–Ge11": 2.44, "H159–Ge12": 1.54, "As145–H159": 3.35}, "stiff_vibrations_per_cm": [2047, 2127], "bonded_neighbours_Å": {"Ge11": "As145 2.44, Ge23 2.47, Ge27 2.48, Ge12 2.50", "Ge12": "H159 1.54, Ge28 2.44, Ge24 2.45, Ge11 2.50", "As145": "H160 1.53, C146 2.01, Ge11 2.44", "H159": "Ge12 1.54"}, "loewdin_charges_e": {"Ge11": 0.04, "Ge12": 0.11, "As145": 0.17, "H159": -0.02, "mean of all atoms": 0.03}, "gap_eV": {"r²SCAN+rVV10": 0.74, "HSE06-D3(BJ)": 1.09}, "dipole_e_Å": 0.09}]}, "structures": {"about": "Positions in Å of the reacting groups and the atoms that hold them, with the vacuum along +z. The slab is periodic in its plane, so two bonded atoms may be printed a cell apart. The minima and saddles are r²SCAN+rVV10's.", "the path's start": "Ge11 8.93 8.00 15.12; Ge12 11.44 8.00 15.72; Ge23 8.12 5.88 14.13; Ge24 11.90 6.13 14.10; Ge27 8.11 10.12 14.14; Ge28 11.90 9.87 14.10; As145 8.40 7.92 17.57; C146 6.60 7.86 18.40; C147 5.91 6.62 17.85; H148 4.89 6.57 18.23; H149 5.85 6.64 16.76; H150 6.44 5.70 18.14; C151 6.77 7.78 19.91; H152 5.77 7.77 20.37; H153 7.29 6.87 20.21; H154 7.31 8.64 20.31; C155 5.91 9.15 17.98; H156 6.42 10.03 18.38; H157 5.84 9.25 16.90; H158 4.88 9.15 18.37; H159 9.11 6.75 18.19; H160 9.07 9.04 18.31", "the saddle": "Ge11 8.76 8.01 15.10; Ge12 11.26 7.98 15.56; Ge23 8.10 5.86 14.12; Ge24 11.90 6.07 14.09; Ge27 8.10 10.15 14.11; Ge28 11.91 9.92 14.12; As145 8.78 8.00 17.55; C146 7.10 7.68 18.65; C147 6.43 6.43 18.11; H148 5.50 6.26 18.66; H149 6.17 6.54 17.05; H150 7.06 5.55 18.22; C151 7.50 7.53 20.11; H152 6.59 7.39 20.72; H153 8.14 6.65 20.26; H154 8.02 8.41 20.49; C155 6.24 8.92 18.43; H156 6.71 9.82 18.82; H157 6.02 9.08 17.37; H158 5.28 8.78 18.94; H159 10.43 7.66 17.39; H160 9.01 9.47 17.82", "the path's end": "Ge11 8.72 8.00 15.36; Ge12 11.21 8.00 15.28; Ge23 8.13 5.92 14.15; Ge24 11.91 6.01 14.04; Ge27 8.12 10.09 14.16; Ge28 11.91 9.99 14.04; As145 8.65 7.78 17.79; C146 6.71 8.04 18.26; C147 5.99 6.76 17.85; H148 4.94 6.81 18.14; H149 6.02 6.62 16.76; H150 6.44 5.88 18.31; C151 6.67 8.20 19.78; H152 5.63 8.30 20.11; H153 7.11 7.34 20.29; H154 7.21 9.10 20.10; C155 6.12 9.27 17.59; H156 6.66 10.18 17.86; H157 6.13 9.18 16.50; H158 5.07 9.39 17.89; H159 11.81 8.01 16.70; H160 9.05 9.24 17.96"}, "run_times": ["relaxations with the learned potential PET-MAD and D3(BJ) (144 atoms): 27 s on 8 vCPUs (AMD EPYC).", "r²SCAN+rVV10 relaxation in our DFT code, with the learned potential PET-MAD choosing the steps, 8 runs (144 to 160 atoms): 70 to 796 s each on 16 vCPUs (AMD EPYC, Intel Xeon).", "r²SCAN+rVV10 single point in our DFT code, with a search for lower electronic states, 11 runs (144 to 160 atoms): 153 to 643 s each on 16 vCPUs (AMD EPYC, AMD EPYC 9755, Intel Xeon).", "search for the step's paths with the learned potential PET-MAD and D3(BJ), 2 runs (160 to 174 atoms): 3,849 to 5,357 s each on 16 vCPUs (AMD EPYC).", "r²SCAN+rVV10 relaxation of a molecule in our DFT code, with the learned potential PET-MAD choosing the steps (16 atoms): 36 s on 8 vCPUs (AMD EPYC).", "r²SCAN+rVV10 single point of a molecule in our DFT code, with a search for lower electronic states (16 atoms): 24 s on 8 vCPUs (AMD EPYC).", "r²SCAN+rVV10 search for saddles and their ends in our DFT code, with the learned potential PET-MAD choosing the steps (160 atoms): 3,432 s on 16 vCPUs (Intel Xeon).", "search for the lowest product with the learned potential PET-MAD and D3(BJ) (160 atoms): 591 s on 16 vCPUs (AMD EPYC).", "rev-vdW-DF2 single point in our DFT code, with a search for lower electronic states, 2 runs (144 to 160 atoms): 159 to 211 s each on 16 vCPUs (AMD EPYC).", "RPBE single point in our DFT code, with a search for lower electronic states, 2 runs (144 to 160 atoms): 130 to 185 s each on 16 vCPUs (AMD EPYC).", "HSE06-D3(BJ) single point in our DFT code, with a search for lower electronic states (160 atoms): 48 s on one H100.", "rev-vdW-DF2 single point of a molecule in our DFT code, with a search for lower electronic states (16 atoms): 18 s on 8 vCPUs (AMD EPYC).", "RPBE single point of a molecule in our DFT code, with a search for lower electronic states (16 atoms): 15 s on 8 vCPUs (AMD EPYC).", "HSE06-D3(BJ) single point of a molecule in our DFT code, with a search for lower electronic states (16 atoms): 27 s on 8 vCPUs (AMD EPYC).", "HSE06-D3(BJ) single point in our DFT code, with a search for lower electronic states (144 atoms): 44 s on one H200.", "rev-vdW-DF2 single points on 3 structures in our DFT code, with a search for lower electronic states (160 atoms): 787 s on 16 vCPUs (AMD EPYC).", "RPBE single points on 3 structures in our DFT code, with a search for lower electronic states (160 atoms): 778 s on 16 vCPUs (AMD EPYC).", "HSE06-D3(BJ) single points on 3 structures in our DFT code, with a search for lower electronic states (160 atoms): 145 s on one H100.", "r²SCAN+rVV10 force constants by finite differences in our DFT code, 4 runs (144 to 160 atoms): 1,263 to 8,675 s each on 16 vCPUs (AMD EPYC, Intel Xeon).", "r²SCAN+rVV10 force constants by finite differences in our DFT code (16 atoms): 74 s on 8 vCPUs (AMD EPYC)."]}